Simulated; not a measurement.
{"formula": "Be2Sn2As3P", "space_group": "C2", "property": "effective masses", "method": {"name": "r²SCAN without spin–orbit coupling or phonons, as the bare bands' conductivity masses, averaged over each edge's carriers at 300 K", "program": "The DFT code and BoltzTraP2 26.3.1", "known_error": "In our tests against HSE06 with spin–orbit coupling, r²SCAN's mean masses were 8% off for the electrons of 12 semiconductors and 13% off for the holes of nine, which were mostly too light."}, "notes": ["A carrier's mass is the harmonic mean over directions.", "The distance to the next band is the least at one k-point, among the states within 0.1 eV of the edge.", "Spin–orbit coupling on its heavy atoms can change the masses markedly.", "Coordinates of k are in the reciprocal axes of the conventional cell."], "structure": {"cell": {"a": 12.473, "b": 5.562, "c": 5.56, "beta": 116.28}, "sites": [["Be", "4c", 0.1214, 0, 0.3804], ["Sn", "4c", 0.1241, 0.4877, 0.87], ["As", "2a", 0, 0.7955, 0], ["As", "4c", 0.2499, 0.7439, 0.6951], ["P", "2b", 0, 0.1954, 0.5]], "relaxed_in": "r²SCAN", "starting_structure": "a calculated one from the Open Quantum Materials Database"}, "values": {"electron_mass_mₑ": 0.34, "electron_masses_by_direction_mₑ": {"at 2° from c": 0.24, "along b": 0.25, "at 2° from the normal to the bc plane": 1.5}, "electron_density_of_states_mass_mₑ": 0.69, "effective_density_of_conduction_states_at_300_K_per_cm3": 1.4e+19, "conduction_bottom_at": "near k = (0.75, 0, 0)", "distance_to_the_next_conduction_band_eV": 0.05, "hole_mass_mₑ": 0.34, "hole_masses_by_direction_mₑ": {"at 13° from the normal to the ab plane": 0.23, "along b": 0.33, "at 13° from a": 0.67}, "hole_density_of_states_mass_mₑ": 0.7, "effective_density_of_valence_states_at_300_K_per_cm3": 1.5e+19, "valence_top_at": "Γ", "distance_to_the_next_valence_band_eV": 0.01}, "ground_state": {"method": "r²SCAN", "program": "dft", "energy_above_hull_meV_per_atom": 3, "magnetic_order": "none"}, "notes_on_the_results": {"notes": ["The remaining notes are on the crystal's structure and ground state.", "At its size, the gap in r²SCAN is typically 20 to 40% too narrow, by our tests, and can be under half the real one."]}, "run_times": {"this_property": ["r²SCAN single point with band energies, 2 runs (8 atoms, 128 k-points): 10 s (bands at 1 k-point) and 22 s (bands at 86 k-points) on 4 vCPUs (AMD EPYC).", "r²SCAN single point with band energies, 4 runs (8 atoms, 128 k-points): from 20 s (bands at 320 k-points) to 26 s (bands at 287 k-points) on 16 vCPUs (Intel Xeon), summing to 95 s.", "BoltzTraP2, band interpolation and Boltzmann transport (8 atoms, 6 bands, 597 irreducible k-points): 6 s on 4 vCPUs (AMD EPYC).", "Together these used 28 vCPU-minutes."]}}